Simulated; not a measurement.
{"formula": "NbON", "space_group": "P2_1/c", "property": "point defect", "of": {"defect": "interstitial Nb"}, "method": {"name": "r²SCAN supercell at one k-point, searched from several starting structures in PBEsol, relaxed in VASP, given its energies by single points in our DFT code, corrected for its size, and set against HSE06's band edges", "program": "VASP 6.6.1 for the supercells' structures, with our DFT code for their energies, our DFT code for the band edges and the permittivity, and pydefect 0.10.1 for the correction", "known_error": "This sort of defect wasn't checked systematically, but donors' levels deeper than 0.1 eV were 0.4 eV from measured ones on average, and anion vacancies' 0.6 eV; formation energies were 0.5 eV off for Schottky and Frenkel pairs, nearly all in halides, and a like calculation of neutral oxygen vacancies was 0.8 eV off. All those tests but the oxygen vacancies' had VASP's energies for the supercells, and not our DFT code's. The cells weren't relaxed again in our DFT code, which would usually change the energies only slightly. A capture's relaxation and emission peak are more sensitive to that."}, "notes": ["Charges from +5 to +1 were calculated, in a supercell of 96 atoms whose images lie 10.4 Å apart. There, at one mean-value k-point, away from Γ, VASP relaxed twelve defect structures with PBEsol, and then, with r²SCAN, the best at each charge that the defect held. A relaxation stops, often at its first step in the second functional, once it is predicted to gain under 4 meV more in the first or 8 meV in the second, and that gain is counted. One that runs out of steps may have up to 50 meV left. The size correction (after Kumagai and Oba) uses a static permittivity of 22 to 40 by axis.", "The remaining notes are on the crystal's structure and ground state.", "The gap in r²SCAN is typically 20 to 30% too narrow, by our tests."], "caution": "Some of these results are doubtful; see the notes after them.", "structure": {"cell": {"a": 4.982, "b": 5.04, "c": 5.197, "beta": 99.72}, "sites": [["Nb", "4e", 0.2074, 0.0483, 0.2804], ["O", "4e", 0.4394, 0.1782, 0.6503], ["N", "4e", 0.0547, 0.7451, 0.5253]], "relaxed_in": "r²SCAN", "starting_structure": "a measured one from the Crystallography Open Database"}, "values": {"host_band_gap_eV": 2.76, "stable_charges": [5, 4, 3, 2, 1, 0], "further_charges_may_be_stable": true, "transition_levels": [{"charges": "+5/+4", "above_valence_band_eV": 1.18, "below_conduction_band_eV": 1.58}, {"charges": "+4/+3", "above_valence_band_eV": 1.42, "below_conduction_band_eV": 1.34}, {"charges": "+3/+2", "above_valence_band_eV": 1.93, "below_conduction_band_eV": 0.84}, {"charges": "+2/+1", "above_valence_band_eV": 1.96, "below_conduction_band_eV": 0.81}, {"charges": "+1/0", "above_valence_band_eV": null, "below_conduction_band_eV": null}], "formation_energy_with_fermi_level_at_valence_band_top_eV": {"+5": -5.37, "+4": -4.19, "+3": -2.77, "+2": -0.84, "+1": 1.12, "0": null}, "formation_energy_with_fermi_level_in_mid_gap_eV": 1.34, "growth_for_these_energies": {"chemical_potentials_from_elements_at_0_K_eV": {"Nb": -1.87}, "in_equilibrium_with": ["solid Nb₅N₆ from the Materials Project", "solid Nb₁₂O₂₉ from the Materials Project"]}, "unpaired_electrons": {"+5": 0, "+4": 1, "+3": 0, "+2": 1, "+1": 0}, "capture_of_a_carrier": {"charge_before": 3, "captures": "hole", "zero_phonon_line_eV": 1.42, "relaxation_energy_eV": 0.4, "mean_phonon_energy_meV": 69, "huang_rhys_factor": null, "classical_barrier_to_nonradiative_capture_eV": null, "emission_peak_if_radiative_eV": 1.02, "emission_width_at_300_K_eV": 0.42}}, "ground_state": {"method": "r²SCAN", "program": "our DFT code", "energy_above_hull_meV_per_atom": 0, "magnetic_order": "none"}, "notes_on_the_results": {"notes": ["Aligned by the mean electrostatic potential, HSE06's valence-band top lies 0.52 eV below r²SCAN's, and its conduction-band bottom 0.29 eV above r²SCAN's, whose gap is 1.95 eV with the supercell's settings. Unless it is said below, a deep level stays put while those edges move, so its depth changes by that edge's shift.", "The formation energies and levels are from single points in our DFT code with r²SCAN, at the same k-point, on the structures that VASP relaxed: the perfect cell's and the defect's at charges of +5, +4, +3, +2 and +1. The elements' energies are our DFT code's too, as the chemical potentials are. The structures, the spins, the orbitals that decide which states count, the band masses and the relaxation that follows a capture are VASP's. So are r²SCAN's own gap and band edges above.", "The level (+1/0) isn't settled: at a charge of 0, its electron might trap itself in so polar a crystal, and no distortion that would trap it was calculated. It isn't known whether the defect can turn negative.", "At a charge of +3, it has 4 O at 2.01 to 2.11 Å and 3 N at 2.02 to 2.43 Å. At a charge of +2, with one unpaired electron and 52% of the atoms' spin on two Nb, it has 3 N at 2.05 to 2.36 Å, 4 O at 2.06 to 2.16 Å and 1 Nb at 2.49 Å. At a charge of +4, with one unpaired electron and 68% of the atoms' spin on two Nb, it has 4 O at 1.98 to 2.08 Å and 3 N at 2.00 to 2.45 Å. At a charge of +1, it has 3 N at 2.05 to 2.31 Å, 4 O at 2.07 to 2.22 Å and 1 Nb at 2.50 Å. At a charge of +5, it has 4 O at 1.95 to 2.04 Å and 1 N at 1.96 Å.", "By these energies the crystal can't form from N₂ and O₂ at 1000 K and 1 bar (−1.03 eV for N and −1.10 eV for O), so the growth that needs the least of those gases is taken, whether or not it is the best. From its element at 0 K, whatever else that would form, it costs 1.87 eV less.", "At a charge of +3 the defect can capture a hole from the valence-band top, which frees 1.42 eV. The atoms then move, by 1.1 amu^½ Å in mass-weighted distance, and give 0.40 eV to phonons, so the emission peaks at 1.02 eV. Of that relaxation, 0.17 eV is the correction for the cell's size, mostly for the ions' polarisation beyond it. The motion and its forces are only those within the cell. By the forces that set off that motion, the phonons' mean energy is 69 meV. That makes the band 0.39 eV wide at half its height in the cold, and 0.42 eV at 300 K. The classical barrier to capture and the Huang–Rhys factor are too sensitive to the small forces that were left on the initial structure to be given. Any error in HSE06's gap passes into these energies. Stiff modes rule the phonons' mean energy, so a Huang–Rhys factor made from it would be a lower bound. This isn't the light of a transition within Nb's own d or f shells, which wasn't calculated. In our tests in GaN, this method's emission peaks were 0.15 to 0.9 eV too low.", "Where Nb has a partly filled d or f shell, its levels are less sure, since r²SCAN misplaces such a shell. At a charge of +5 the correction for the cell's size is 2.1 eV. It takes the charge as a point, and hasn't been tested here at so high a charge, so what rests on that state is less sure than usual.", "These further numbers aren't settled. With a calculated band mass of 1.1 free-electron masses, a hydrogen-like model would bind the electron at a charge of 0 by roughly 0.019 eV.", "These numbers aren't settled, and are only for information. With the Fermi level at the valence-band top, the formation energy came out at 3.86 eV or less at a charge of 0. A bound isn't a run's energy, but that of the next charge with a weakly bound carrier added.", "With the Fermi level less than 1.07 eV above the valence-band top its energy is below zero, so it would form until it had pushed the Fermi level back.", "The size correction reaches 2.1 eV, so the energy at a charge of +5 is less sure. The charge +2 is stable by only 0.02 eV, which is within this method's error, so it may not be stable at all. Each charge's spin was chosen at a k-point that splits degenerate levels, and in PBEsol unless another came close there, so a higher one may be the true one. Only its likeliest places were calculated, so a lower one may have been missed. Only the nearest neighbours are listed, so longer bonds may be left out. In such a compound of Nb, HSE06's gap may be too wide as well as too narrow, and the levels' depths err with it. The edges' error also passes into the formation energies of charged states, and of those with a shallow or localised carrier."]}, "run_times": {"this_property": ["Our DFT code, r²SCAN single point, 7 runs: from 10 s (12 atoms, 80 k-points) to 2.4 min (97 atoms, 1 k-point, spin-polarised, charged cell) on 4 vCPUs (Intel Xeon), summing to 7.3 min.", "Our DFT code, HSE06 single point with band energies (12 atoms, 80 k-points, bands at 5 k-points): 65 s on 16 vCPUs (AMD EPYC).", "Our DFT code, r²SCAN single point with band energies (12 atoms, 160 k-points, bands at 4 k-points): 11 s on 4 vCPUs (AMD EPYC).", "Our DFT code, r²SCAN DFPT Γ-point phonons, permittivity and Born charges with their ground state (12 atoms, 120 k-points, further k-points of its own for the field's response): 26 s on 16 vCPUs (AMD EPYC).", "pydefect, finite-size charge corrections, 21 runs: 1 to 3 s each on 4 vCPUs, summing to 50 s.", "Its runs, timed or not, include those on the perfect crystal, and any on an element, but not those behind its hull of competing phases."]}}